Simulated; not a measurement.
{"formula": "CaAl2O(BO3)2", "space_group": "R-3c", "property": "barrier to an ion's migration", "of": {"ion": "Ca", "charge": 2, "mechanism": "interstitial", "path": "the easiest"}, "method": {"name": "HSE06 in a supercell, on paths from nudged elastic bands in the learned potential PET-MAD", "program": "The DFT code, with UPET 0.3.1 and ASE 3.30 for the paths", "known_error": "In our tests on 21 barriers of charged defects in insulators, nearly all of them vacancies, HSE06 missed the measured one by 0.16 eV on average and was too low in 17, where r²SCAN missed by 0.13 eV."}, "notes": ["The barrier is the least energy, above the lowest form of one isolated interstitial, at which the hops that were found join into an endless path. The energy to make the interstitial, its binding to other defects, and zero-point motion are left out.", "The potential's own figures, the hops' lengths and the size corrections come from structures that the learned potential PET-MAD relaxed and DFT didn't. The potential was trained on r²SCAN, and has no notion of charge.", "Each energy has its own size correction, for the strain between the defect and its periodic copies, which the potential finds in a cell of 288 atoms.", "HSE06 samples the supercell's whole zone with one special k-point.", "The search follows a limited number of forms and hops, and can miss a lower path.", "Fixed settings of the search for hops, unless a run says otherwise: BFGS relaxes the defect's forms to 0.015 eV/Å or for 150 steps, whichever comes first. Each hop is first relaxed halfway along, in up to 5 of the roomiest ways past the atoms in between. Only hops that may bear on a barrier, and a few more, get a band, by one of those ways. Another way gets one only if its middle lies below that band's top, so a lower way can be missed. A band starts with 5 to 9 images between its ends, and has springs of 1 eV/Å² and the improved tangent. FIRE moves it to 0.3 eV/Å or for 25 steps, and then, with its top image climbing and looser limits for the others, to 0.04 eV/Å or for 80 steps. A band that passes a resting place is split there. A top image that hasn't settled is then moved on its own, by BFGS. A hop is given up if its ends relax to other places, if over 0.12 eV/Å is left on its top image, or if an atom jumps over 2.2 Å between images. In a larger cell BFGS relaxes each form and saddle to 0.01 eV/Å or for 110 steps, with a saddle kept from moving along its unstable mode, or along its band if none is found. It counts as lost there if its fastest atom's distance to one of its 4 nearest neighbours changes by over 0.3 Å. Any band still running 120 minutes into the search is stopped, and so is any relaxation at 180 minutes.", "Fixed settings of the denser bands in PET-MAD: up to 12 hops that still have no saddle, and may decide the easiest path or the barrier that was asked for, get such bands from two starts, and keep the lower. Those have 7 to 35 images between their ends, whatever number the run has set, and springs of 5 eV/Å². FIRE moves them whole for up to 250 steps, and only then do their top images climb, by BFGS. They are given up 220 minutes into the search, and in this potential the search's other two limits on time are 180 minutes longer than usual.", "Fixed settings of DFT's correction of a hop: it takes up to 10 quasi-Newton steps, which start from the potential's force constants and move no atom over 0.2 Å. They end once the next is predicted to change the energy by under 0.02 eV, or 0.06 after the last that is allowed, and that change is added. A saddle whose first forces reach 0.15 eV/Å (rms) is also tested by a step off it, if any step is left. HSE06 takes its own such steps after the semilocal functional's, from that one's geometry and force constants wherever it has settled the cell.", "The remaining notes are on the crystal's structure and ground state.", "The gap in r²SCAN is typically 20 to 30% too narrow, by our tests."], "values": {"barrier_eV": 1.1, "path_crosses_the_crystal": "in the ab plane", "hops_calculated_in_DFT": [{"between": "two like interstitial sites", "length_Å": 2.84, "saddle_above_the_lowest_form_eV": 1.1}], "neighbours_of_the_moving_ion": {"at_the_limiting_saddle": "4 O at 2.25 to 2.37 Å and 2 B at 2.86 Å", "nearest_other_atom_there": "O at 3.00 Å", "nearest_O_there_had_they_not_moved": "2.40 to 2.59 Å"}, "size_correction_in_the_barrier_eV": 0.1, "by_the_learned_potential_alone": {"barrier_eV": 1.04, "energies_along_the_limiting_hop_without_size_correction_eV": [0.0, 0.07, 0.49, 0.94, 0.51, 0.09, 0.0], "limiting_hop_bows_by_Å": 0.0}}, "structure": {"cell": {"a": 4.821, "c": 46.675}, "sites": [["Ca", "6b", 0, 0, 0], ["Al", "12c", 0, 0, 0.2141], ["B", "12c", 0, 0, 0.1343], ["O", "6a", 0, 0, 0.25], ["O", "36f", 0.0316, 0.4032, 0.0314]], "relaxed_in": "r²SCAN", "starting_structure": "a calculated one from the Materials Project"}, "ground_state": {"method": "r²SCAN", "program": "dft", "energy_above_hull_meV_per_atom": 20, "magnetic_order": "none"}, "notes_on_the_results": {"notes": ["The supercell has 96 atoms and repeats every 9.6 Å, with the crystal's lattice held. The interstitial is made by adding Ca²⁺, against a uniform background charge, so no polaron goes with it. The lattice is r²SCAN's, and HSE06's own could give another barrier. The potential has no notion of charge, so its own energies may be those of another charge.", "As the potential relaxes it, without DFT, the interstitial is at (0.00, 0.00, 0.08), with 6 O at 2.34 to 2.64 Å, 1 more O at 3.06 Å, 1 B at 2.85 Å and 6 Al at 3.07 to 3.42 Å.", "For comparison, r²SCAN by the DFT code puts the limiting saddle 1.11 eV above the same form of the interstitial, with the same correction for the cell's size, where HSE06 has 1.10.", "On the interstitial as r²SCAN had relaxed it, HSE06 found forces of 0.12 eV/Å (rms), and took 1 step, which moved atoms by up to 0.03 Å. On the saddle as r²SCAN had relaxed it, HSE06 found forces of 0.12 eV/Å (rms), and took 1 step, which moved atoms by up to 0.04 Å.", "Of 3 candidate hops, the potential has a finished band for each. With no correction for the cell's size, it has the limiting hop's top at 0.94 eV. The lowest hop that this calculation left to the potential is one in which 2 atoms move, but not in step, by 3.54 and 3.54 Å, with its top at 2.06 eV.", "HSE06's barrier was sought only for the easiest path. In the semilocal functional, the easiest path takes 1.11 eV, and joining hops into one network in all three directions takes 1.97 eV, by a calculation that rests partly on structures which only the potential relaxed.", "In the supercell the potential has 0.94 eV for the saddle that limits its own easiest path, and on the same structures, with no atom moved, a second potential, PET-OMat, has 0.85 eV."]}, "run_times": {"this_property": ["HSE06 single point, 5 runs: from 9 s (24 atoms, 16 k-points) to 80 s (97 atoms, 1 k-point, charged cell) on 16 vCPUs (AMD EPYC), summing to 3.8 min.", "r²SCAN single point, 5 runs: from 9 s (24 atoms, 16 k-points) to 35 s (97 atoms, 1 k-point, charged cell) on 4 vCPUs (AMD EPYC), summing to 2.1 min.", "The learned potential PET-MAD, relaxations and nudged elastic bands for an interstitial's hops, then single points of the smaller cell in PET-OMat (97 atoms, at least 3 paths, minima and saddles relaxed again with 289 atoms): 32 min on 16 vCPUs (AMD EPYC).", "The learned potential PET-MAD, finite-difference Hessian to precondition DFT's steps, 2 runs (97 atoms): 2.8 to 2.9 min each on 4 vCPUs (AMD EPYC).", "Together these used 10 vCPU-hours."]}}